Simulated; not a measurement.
{"formula": "KNaZnO2", "space_group": "C2/c", "property": "phonon spectrum", "method": {"name": "harmonic phonons by finite displacements in r²SCAN", "program": "The DFT code for the forces and phonopy 4.13 for the interpolation, with our own scripts for the force constants and sums", "known_error": "In our tests of r²SCAN on insulators without moments, the highest optical frequency at Γ, without any longitudinal shift, was typically 1.3% from the measured one (91 crystals) and the entropy at 298 K 1.2% (62), with nine in ten within about 6 and 4%, but one soft polar mode was 30% too low."}, "notes": ["The force constants are from frozen waves at 6 distinct wavevectors, on a superlattice that is at least 11 Å across.", "The LO–TO splitting is from Born charges and ε∞ found by perturbation theory with r²SCAN.", "The optical frequencies at Γ are without the shift of the longitudinal modes.", "The sums over the modes are given whether or not the crystal survives to each temperature, and leave out anharmonicity and thermal expansion.", "An instability between the calculated wavevectors could be missed, as could a weak one to a uniform strain.", "The Debye temperature is that of a Debye spectrum with the same mean frequency, and can lie far from the usual one, which rests on the sound waves.", "The dispersion's lines are in the reciprocal axes of the conventional cell, and run from Γ up to the wave that doubles the primitive cell. A point with * is interpolated, which is least sure for the lowest branches, and can make a real mode imaginary. At ζ = 0 the longitudinal modes have their shift for that direction.", "Wavevectors q are in the reciprocal axes of the conventional cell. After ≡ comes the shortest equivalent one.", "The remaining notes are on the crystal's structure and ground state.", "A measured crystal that otherwise matches it is reported with a distortion to a lower symmetry, which the calculated one lacks.", "The gap of an oxide of Zn, Cd, In or tetravalent Sn in r²SCAN is often half the real one."], "structure": {"cell": {"a": 6.986, "b": 9.611, "c": 5.514, "beta": 126.23}, "sites": [["K", "4e", 0, 0.1254, 0.25], ["Na", "4e", 0, 0.7711, 0.25], ["Zn", "4e", 0, 0.4901, 0.25], ["O", "8f", 0.181, 0.3925, 0.1326]], "relaxed_in": "r²SCAN", "starting_structure": "a measured one from the Crystallography Open Database"}, "values": {"has_imaginary_modes": false, "highest_frequency_cm-1": 557, "optical_frequencies_at_gamma_cm-1": [53, 79, 88, 90, 107, 129, 145, 153, 182, 198, 232, 235, 247, 249, 254, 260, 273, 285, 301, 334, 361, 375, 391, 448, 488, 530, 540], "highest_longitudinal_frequency_at_gamma_cm-1": 557, "frequencies_at_zone_boundary_cm-1": {"q = (1, 0, 0) ≡ (0, 1, 0)": [40, 58, 65, 86, 96, 102, 104, 125, 134, 139, 149, 154, 215, 216, 221, 228, 229, 246, 292, 300, 305, 323, 335, 362, 370, 435, 467, 517, 529, 548], "q = (1/2, 1/2, 0)": [48, 58, 80, 84, 88, 100, 114, 140, 143, 145, 158, 164, 198, 201, 221, 224, 254, 263, 275, 283, 285, 298, 368, 370, 372, 392, 478, 510, 538, 549], "q = (0, 0, 1/2)": [51, 51, 73, 73, 108, 108, 123, 123, 153, 153, 172, 172, 190, 190, 205, 205, 245, 245, 273, 273, 279, 279, 361, 361, 431, 431, 483, 483, 535, 535], "q = (1/2, 1/2, 1/2)": [66, 66, 76, 85, 92, 109, 115, 137, 145, 170, 172, 183, 190, 196, 216, 217, 226, 244, 261, 261, 292, 293, 364, 385, 386, 406, 486, 532, 532, 537], "q = (1, 0, 1/2)": [69, 69, 87, 87, 103, 103, 130, 130, 159, 159, 167, 167, 187, 187, 217, 217, 244, 244, 272, 272, 284, 284, 373, 373, 401, 401, 493, 493, 538, 538]}, "dispersion_cm-1": {"(ζ, 0, 0)": {"ζ = 0": [0, 0, 0, 79, 80, 88, 90, 107, 129, 145, 165, 182, 199, 232, 235, 248, 249, 254, 270, 273, 285, 301, 361, 374, 375, 391, 488, 524, 530, 540], "ζ = 1/2*": [59, 65, 75, 78, 94, 94, 114, 132, 138, 143, 166, 166, 197, 210, 215, 230, 253, 260, 260, 282, 297, 300, 368, 369, 374, 392, 491, 495, 540, 547], "ζ = 1": [40, 58, 65, 86, 96, 102, 104, 125, 134, 139, 149, 154, 215, 216, 221, 228, 229, 246, 292, 300, 305, 323, 335, 362, 370, 435, 467, 517, 529, 548]}, "(0, ζ, 0)": {"ζ = 0": [0, 0, 0, 53, 79, 88, 107, 121, 129, 145, 153, 182, 198, 232, 235, 247, 249, 260, 273, 274, 301, 316, 334, 361, 375, 440, 448, 528, 530, 540], "ζ = 1/2*": [20, 47, 56, 78, 78, 106, 111, 111, 131, 135, 151, 166, 207, 224, 224, 232, 252, 253, 279, 290, 304, 320, 334, 362, 372, 438, 457, 524, 528, 545], "ζ = 1": [40, 58, 65, 86, 96, 102, 104, 125, 134, 139, 149, 154, 215, 216, 221, 228, 229, 246, 292, 300, 305, 323, 335, 362, 370, 435, 467, 517, 529, 548]}, "(0, 0, ζ)": {"ζ = 0": [0, 0, 0, 54, 79, 88, 90, 107, 129, 145, 163, 182, 198, 232, 235, 247, 249, 254, 260, 273, 285, 301, 361, 375, 391, 442, 488, 502, 530, 540], "ζ = 1/4*": [29, 44, 61, 83, 87, 105, 109, 120, 126, 138, 162, 180, 194, 214, 215, 234, 249, 251, 265, 273, 284, 290, 364, 366, 401, 443, 487, 495, 531, 538], "ζ = 1/2": [51, 51, 73, 73, 108, 108, 123, 123, 153, 153, 172, 172, 190, 190, 205, 205, 245, 245, 273, 273, 279, 279, 361, 361, 431, 431, 483, 483, 535, 535]}}, "density_of_states": {"bin_width_cm-1": 40, "percent_of_modes": [1, 10, 13, 11, 9, 12, 11, 8, 2, 8, 3, 2, 4, 8]}, "mean_frequency_cm-1": 247, "mean_frequency_by_element_cm-1": {"K": 118, "Na": 235, "Zn": 183, "O": 349}, "debye_temperature_of_the_mean_frequency_K": 473, "widest_gap_cm-1": 10, "branch_groups": [{"branches": 22, "range_cm-1": [0, 324], "kinetic_energy_percent": {"K": 27, "Na": 26, "Zn": 25, "O": 22}}, {"branches": 8, "range_cm-1": [334, 557], "kinetic_energy_percent": {"O": 89}}], "zero_point_energy_meV_per_atom": 45.9, "vibrational_free_energy_meV_per_atom": {"50 K": 45, "100 K": 43, "200 K": 28, "298 K": 4, "600 K": -108, "1000 K": -316}, "vibrational_entropy_J_per_K_mol_atoms": {"50 K": 2.7, "100 K": 8.4, "200 K": 19.1, "298 K": 27.2, "600 K": 43.3, "1000 K": 55.8}, "isochoric_heat_capacity_J_per_K_mol_atoms": {"50 K": 5.2, "100 K": 11.8, "200 K": 18.8, "298 K": 21.6, "600 K": 24.0, "1000 K": 24.6}, "isochoric_specific_heat_at_298_K_J_per_g_K": 0.679, "mean_on_site_force_constant_N_per_m": {"K": 39, "Na": 83, "Zn": 174, "O": 134}, "rms_displacement_along_one_axis_at_298_K_Å": {"K": 0.157, "Na": 0.116, "Zn": 0.099, "O": 0.114}, "rms_displacement_along_one_axis_at_0_K_Å": {"K": 0.067, "Na": 0.062, "Zn": 0.044, "O": 0.064}, "rms_displacement_by_axis_at_298_K_Å": {"K": {"a": 0.179, "b": 0.171, "c": 0.149}, "Na": {"a": 0.105, "b": 0.113, "c": 0.131}, "Zn": {"a": 0.095, "b": 0.107, "c": 0.089}, "O": {"a": 0.116, "b": 0.124, "c": 0.102}}}, "ground_state": {"method": "r²SCAN", "program": "dft", "energy_above_hull_meV_per_atom": 0, "magnetic_order": "none"}, "notes_on_the_results": {"notes": ["The zone's boundary is listed only where a wave doubles the cell. The softest mode there has 52% of its kinetic energy on K, 24% on Na and 23% on O. K moves furthest.", "The remaining notes are on the crystal's structure and ground state.", "The crystal's relaxation began in space group P2_1/c with 20 atoms in the primitive cell, and ended within 0.03 Å of the higher symmetry of space group C2/c."]}, "run_times": {"this_property": ["r²SCAN single point, 19 runs (10 atoms, 192 k-points): 24 to 34 s each on 4 vCPUs (AMD EPYC), summing to 9.6 min.", "r²SCAN single point, 57 runs (20 atoms, 96 k-points): 8 to 23 s each on 16 vCPUs, summing to 13 min.", "r²SCAN DFPT permittivity and Born charges with their ground state (10 atoms, 90 k-points, further k-points of its own for the field's response): 13 s on 16 vCPUs (AMD EPYC).", "phonopy, phonon spectrum and thermal properties from given force constants (10 atoms): 4 s on 4 vCPUs (AMD EPYC).", "phonopy, phonon density of states from given force constants (10 atoms): 2 s on 4 vCPUs (AMD EPYC).", "phonopy, phonon dispersion from given force constants (10 atoms): 2 s on 4 vCPUs (AMD EPYC).", "Together these used 4.2 vCPU-hours."]}}